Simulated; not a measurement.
{"property": "binding energies and charge levels of a defect pair", "host": "wurtzite ZnO", "formula": "ZnO", "space_group": "P6_3mc", "defect": "Al on a site of Zn next to an interstitial H", "symbol": "Al_Zn–H_i", "method": "The defects' values and the gaps are calculated by DFT, and not measured. The main ones are the hybrid HSE06's, with PBE0's and r²SCAN's beside them where those were obtained. The program is the DFT code, a plane-wave PAW code, at 420 eV, with one mean-value k-point in each supercell. In every functional the cell is held at r²SCAN's lattice, and the host's sites and the distances between them are r²SCAN's. At each charge r²SCAN relaxed many starts in the small cell (sites, bonds made or broken, spins and random moves), and the best of those in the main cell. HSE06 then relaxed the best few at the charges that might be stable, with further starts where a carrier might settle on one atom. PBE0, whose gap is wider, relaxed HSE06's lowest states again. Charged cells have Kumagai and Oba's correction (Phys. Rev. B 89, 195205), by our own code, with the static permittivity. Band edges are the perfect crystal's in the same functional, a hybrid's from a coarse mesh plus r²SCAN's change to a fine one, and they aren't shifted to the measured gap. As a check of the size, r²SCAN's lowest structures were relaxed again in the large cell. There is no spin–orbit coupling, dispersion term or vibrational energy. Each run's spin is collinear and fixed. Open shells with no net spin were tried only on dangling bonds in a covalent crystal, or where some moments had turned over by themselves. Holes on separate anions were mostly tried only with parallel spins, so their net spin is undecided.", "known_error": "Against 60 measured levels of pairs, most of them in Si and none a deep one in an oxide, this method's HSE06 missed by 0.09 eV on average and by at most 0.42, so close levels or spins may be in the wrong order, and 14 of the 60 came out metastable or at or beyond a band's edge. Against 18 measured binding energies HSE06 missed by 0.21 eV on average and by at most 0.74, nearly always binding too strongly. Other functionals' values weren't checked against measurements. Levels in wide-gap oxides and nitrides are probably less sure, since they move with the share of exact exchange. The large cell moved about 95% of r²SCAN's levels and bindings by 0.09 eV or less, though it tends to move a layered host's further. Searching 61 defects again, with three times the random moves, found a lower state in HSE06 for 5 of them, by 0.2 to 0.5 eV, and at 7 of 183 stable charges.", "definitions": "The two parts are nearest neighbours of their kinds of site, and an interstitial lies beside its partner or on an atom beside it. A binding energy is the separate parts' energy less the pair's, so it's positive where they attract. At a fixed charge the parts share it in the cheapest way that their counted states allow, which may leave a hole (h⁺) or an electron (e⁻) to the crystal. At a given Fermi level each has its own stable charge, and electrons come and go at that level. A neutral defect is the lowest of its neutral state and its charged ones with their carriers given to the crystal, at the band's edge or self-trapped. Each charge has the lowest sites, shape and spin that were found for it, so a level may join states on unlike sites. Levels are thermodynamic. Stable charges, structures and unlabelled values are HSE06's. A level at or just beyond an edge is of a localised state, and may lie inside the real gap, above all where HSE06's is too narrow. Another functional's values are for the same charges, from its own valence band, and may lie outside its own gap. They're left out where no such state was obtained in it, or its lowest isn't counted. A state isn't counted if a carrier has over 30% of its weight spread on the far half of the atoms, so shallow, hydrogen-like levels are missing, and such a donor or acceptor shows as charged across the gap. Nor is one in which the host breaks down at an extreme charge, by joining its anions with more holes than the parts bring or by further atoms leaving their sites, though most that have a milder charge's shape do count, as do most pairs with v_O at +2. Such states weren't searched in full. A state's energy is its cell's less the perfect cell's, with its electrons exchanged at the valence band's top and no reservoir for its atoms. Its nearest atoms are in Å from its middle. An atom's moment is the spin in its share of the cell, which can be a neighbour's dangling bond's. A small v is a vacancy.", "notes_with_values_in_HSE06_unless_they_name_another_method": [], "band_gap_eV": {"HSE06": 2.53, "PBE0": 3.21, "r2SCAN": 1.24}, "binding_energies": {"at_fixed_charge": [{"reaction": "Al_Zn(+1) + H_i(+1) → Al_Zn–H_i(+2)", "binding_eV": {"HSE06": -0.53, "PBE0": -0.53, "r2SCAN": -0.53, "r2SCAN_in_the_large_cell": -0.52}}], "by_fermi_level_in_HSE06": [{"fermi_level": "the valence band's top", "reaction": "Al_Zn(+1) + H_i(+1) → Al_Zn–H_i(+2)", "binding_eV": {"HSE06": -0.53}}, {"fermi_level": "mid-gap", "reaction": "Al_Zn(+1) + H_i(+1) → Al_Zn–H_i(+2)", "binding_eV": {"HSE06": -0.53}}, {"fermi_level": "the conduction band's bottom", "reaction": "Al_Zn(+1) + H_i(+1) → Al_Zn–H_i(+2)", "binding_eV": {"HSE06": -0.53}}], "between_neutral_defects_in_HSE06": {"binding_eV": {"HSE06": -0.53}, "with_their_carriers_in_the_crystal": ["Al_Zn–H_i(+2)", "Al_Zn(+1)", "H_i(+1)"]}}, "stable_charges_in_HSE06": [2], "charge_transition_levels": [], "levels_at_or_just_beyond_an_edge_in_HSE06": [{"transition": "(+2/0)", "above_valence_band_eV": {"HSE06": 2.7, "PBE0": 3.07, "r2SCAN": 1.68, "r2SCAN_in_the_large_cell": 1.68}, "below_conduction_band_in_HSE06_eV": -0.17, "below_conduction_band_in_PBE0_eV": 0.14}], "parts_alone": {"Al_Zn": {"stable_charges_in_HSE06": [1], "charge_transition_levels": []}, "H_i": {"stable_charges_in_HSE06": [1], "charge_transition_levels": []}}, "states": [{"method": "HSE06", "charge": 2, "stable_for_fermi_levels_eV": [0.0, 2.53], "net_spin_μB": 0, "structure": "One Al lies on a 4-fold site of Zn, with 4 O at 1.78 to 1.80 Å. One H lies between the sites, with 1 O at 0.97 Å. Those two atoms are 2.88 Å apart.", "energy_eV": {"HSE06": 2758.249}, "of_which_Kumagai_Oba_correction_eV": 0.674, "nearest_atoms": ["Al -0.22 -1.15 -0.83", "H 0.22 1.15 0.83", "O 1.10 1.50 1.05", "O -0.22 -2.84 -1.39", "O -1.68 -0.29 -1.38", "O 1.25 -0.31 -1.41", "O -0.21 -1.13 0.97", "Zn -0.37 2.81 1.94", "O -1.77 1.65 1.15", "Zn 1.45 -0.37 1.85", "Zn 1.42 1.66 -1.01", "Zn -1.85 -0.21 1.80", "Zn -1.83 1.67 -0.83", "O -0.22 2.60 -1.46"], "next_state_found": {"method": "HSE06", "higher_by_eV": {"HSE06": 0.03}, "net_spin_μB": 0, "structure": "One Al lies on a 4-fold site of Zn, with 4 O at 1.78 to 1.80 Å. One H lies between the sites, with 1 O at 0.97 Å. Those two atoms are 2.71 Å apart. Of the host's other atoms, these have drawn apart: O–Zn from 1.97 to 2.61 Å."}}, {"method": "HSE06", "charge": 1, "stable_for_fermi_levels_eV": null, "net_spin_μB": 1, "structure": "One Al lies on a 4-fold site of Zn, with 4 O at 1.79 to 1.80 Å and 1 H at 2.23 Å. One H lies between the sites, with 2 Zn at 1.99 Å, 4 O at 2.11 to 2.35 Å and 1 Al at 2.23 Å. Those two atoms are 2.23 Å apart. Its largest moments, in μB, are 0.56 on H.", "energy_eV": {"HSE06": 2762.05}, "of_which_Kumagai_Oba_correction_eV": 0.173}, {"method": "HSE06", "charge": 0, "stable_for_fermi_levels_eV": null, "net_spin_μB": 0, "structure": "One Al lies on a 4-fold site of Zn, with 1 H at 1.82 Å and 4 O at 1.82 to 1.87 Å. One H lies between the sites, with 1 Al at 1.82 Å and 2 Zn at 1.83 Å. Those two atoms are 1.82 Å apart.", "energy_eV": {"HSE06": 2763.644}, "of_which_Kumagai_Oba_correction_eV": 0}], "search": {"charges_tried": [-2, -1, 0, 1, 2], "r2SCAN_relaxations_in_the_small_cell": 304, "r2SCAN_relaxations_in_the_main_cell": 18, "HSE06_relaxations": 8}, "host_crystal": {"lattice": "relaxed in r²SCAN", "primitive_cell_Å": ["3.2351 0.0000 0.0000", "-1.6176 2.8017 0.0000", "0.0000 0.0000 5.2112"], "atoms_Å": ["Zn 0.0000 1.8678 5.2096", "Zn 1.6176 0.9339 2.6040", "O 0.0000 1.8678 1.9767", "O 1.6176 0.9339 4.5823"], "static_permittivity_in_r2SCAN_xx_yy_zz": [8.8, 8.8, 9.7], "supercells": {"small": {"atoms": 72, "nearest_image_Å": 10}, "main": {"atoms": 140, "nearest_image_Å": 12.4, "matrix": [[2, 4, -1], [1, -3, -1], [-4, -3, -1]], "k_point": [0.23, -0.23, 0.25]}, "large": {"atoms": 280, "nearest_image_Å": 16}}}, "run_times": ["search of many r²SCAN relaxations, four at a time, in the small cell, 9 runs (72 to 73 atoms): 296 to 1,135 s each on 16 vCPUs (AMD EPYC).", "r²SCAN relaxation, in the main cell, 19 runs: 40 to 163 s each on 8 vCPUs (AMD EPYC, Intel Xeon).", "HSE06 band edges, in the primitive cell (4 atoms): 8 s on 32 vCPUs (AMD EPYC).", "r²SCAN band edges, in the primitive cell, 2 runs (4 atoms): 5 to 10 s each on 32 vCPUs (AMD EPYC).", "HSE06 relaxation, in the main cell, 9 runs: 5 to 12 s each on one H100.", "r²SCAN relaxation, in the large cell: 57 s on 32 vCPUs (AMD EPYC).", "r²SCAN relaxation, in the large cell, 2 runs: 6 s each on one H100.", "PBE0 relaxation, in the main cell, 3 runs: 5 to 6 s each on one H100.", "PBE0 band edges, in the primitive cell (4 atoms): 7 s on 32 vCPUs (AMD EPYC)."]}